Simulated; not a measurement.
{"formula": "Ti3PtGa2", "space_group": "P4/mmm", "property": "magnetic ground state among collinear orders", "method": {"name": "r²SCAN", "program": "dft", "known_error": "On metals with no moment on V to Ni or in an f shell in our tests, it told rightly whether a magnet has a net moment or is an antiferromagnet in 4 of 7, gave moments to 7 of 18 that have no magnetic order, and made weak magnets' moments several times too large. Its competing phases and elements may have used any of our builds. Put on one zero, their energies agreed within 0.13 meV per atom in nine of ten, but about one magnetic run in fifty ended in another state."}, "notes": ["The moments are spins alone, and a site's is that within a sphere whose radius is about 0.4 of its atom's shortest bond.", "A label such as Ti1 counts that element's sites, in the structure's order.", "The values with spin–orbit coupling rest on a further run, with no atom moved and the spins started along c. All the others leave it out.", "r²SCAN can give a metal moments that are too large, or that the real one lacks, and can choose the wrong order."], "caution": "Some of these results are doubtful; see the notes after them.", "values": {"magnetic_order": "antiferromagnetic", "kind_of_order_is_decided_in_this_method": true, "net_moment_μB_per_formula_unit": 0.0, "site_moments_μB": {"Ti1": [0.11, -0.11], "Ti2": [0.71, -0.71]}, "with_spin_orbit": {"sizes_of_spin_moments_μB": {"Ti": {"from": 0.05, "to": 0.75}}}, "without_it_on_the_same_k_points": {"sizes_of_spin_moments_μB": {"Ti": {"from": 0.05, "to": 0.76}}}, "list_of_orders": [{"order": "the ground state's order (spins opposed in none of the Ti2–Ti2 pairs at 2.81 Å, all at 3.86 Å and none at 7.91 Å)", "energy_meV_per_magnetic_atom": -6.7}, {"order": "spins opposed in none of the Ti2–Ti2 pairs at 2.81 Å, all at 3.86 Å and all at 7.91 Å", "energy_meV_per_magnetic_atom": -6.1}, {"order": "spins opposed in 1/4 of the Ti2–Ti2 pairs at 2.81 Å, none at 3.86 Å and none at 7.91 Å", "energy_meV_per_magnetic_atom": -2.7}, {"order": "parallel spins", "energy_meV_per_magnetic_atom": 0}]}, "structure": {"cell": {"a": 2.81, "c": 11.774}, "sites": [["Ti", "1a", 0, 0, 0], ["Ti", "2g", 0, 0, 0.336], ["Pt", "1d", 0.5, 0.5, 0.5], ["Ga", "2h", 0.5, 0.5, 0.1673]], "relaxed_in": "r²SCAN", "starting_structure": "a calculated one from the Alexandria database"}, "ground_state": {"method": "r²SCAN", "program": "dft", "energy_above_hull_meV_per_atom": 19}, "notes_on_the_results": {"notes": ["By their coarse meshes of k-points, the list's energies can be several meV off.", "Spins are parallel out to 2.81 Å, and opposed in all of the Ti2–Ti2 pairs at 3.86 Å and in none at 3.97 Å. The spins form (001) layers 3.9 to 7.9 Å apart, two up and two down.", "This is the lowest state found from 15 collinear starts. The list's distances and energies, per magnetic atom, are from rougher runs with fewer k-points, on the structure relaxed from parallel spins. With the full k-points, and relaxed only where that promised a gain, this state lies 8.5 meV per magnetic atom below parallel spins. Relaxing this order promised next to no gain, so its structure is the one to which the parallel start relaxed. The list leaves out further states, from +0.6 up. The atoms that count as magnetic here are 2/3 of the Ti."]}}